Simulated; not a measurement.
{"reaction": "NbF5(NH3) → NbF5 + NH3", "what": "Loss of NH3 from amminepentafluoroniobium as a neutral molecule, in the gas", "ligands": {"NH3": "ammine"}, "about": "Each species is calculated as one uncharged molecule in vacuum, in its lowest form found, whatever its form in a real solid, liquid or vapour. Molecules are chosen to fill series, and some have never been made.", "series": ["Loss of L from NbF5L as a neutral molecule, in the gas"], "method": {"program": "The DFT code, in Gaussian basis sets, with all electrons and scalar relativity (X2C).", "structures": "Shapes, conformers and spins were searched with the learned potential OrbMol-v2. The lowest few of each spin were then relaxed in PBE0-D3(BJ), which also gave the harmonic vibrations. That used x2c-TZVPPall on C and H, and the energies' basis on other atoms.", "energies": "Single points on those structures, each with a search for lower electronic states, in x2c-TZVPPall (quadruple zeta from K on) with added diffuse functions, and with no counterpoise correction. Open shells are unrestricted, and so is a singlet where that lowers it. Each species has the spin that is lowest in ωB97M-V, which is the main method. ωB97M(2) is a double hybrid.", "CCSD(T)": "On restricted Hartree–Fock orbitals, in x2c-TZVPPall, plus MP2's change on going to x2c-QZVPPall with added diffuse functions. Hf to Hg instead have cc-pwCVTZ-PP and cc-pwCVQZ-PP, with core potentials. The valence is correlated, with any shells just under it, and the rest is frozen. It isn't extrapolated to a complete basis.", "thermal_terms": "An ideal gas at 1 bar, of rigid rotors with PBE0-D3(BJ)'s unscaled harmonic vibrations. The entropy of modes under about 100 cm⁻¹ is damped by Grimme's formula. Only one conformer counts, so entropies and free energies of floppy molecules are rough. All the methods share these terms, and the spin–orbit shift.", "charges_and_bond_orders": "Intrinsic charges and spin populations come from the DFT code's own form of intrinsic atomic orbitals, and bond orders are Wiberg–Mayer indices in similar orbitals.", "spin_orbit_coupling": "Its shift is that of self-consistent two-component PBE0, in a triple-zeta basis with spin–orbit core potentials on heavy atoms. A light degenerate radical has its first-order lowering instead, and a free F, Cl or Br atom has its hydride's shift plus that lowering (an atom's from the DFT code's built-in PBE atom)."}, "check_against_measurements": "This reaction counts as unchecked, as the check had too few cases like it. On 25 measured binding enthalpies of neutral ligands (mostly CO on transition metals, and amines and ethers on group 13), ωB97M-V is off by a mean of 13 kJ/mol (12%), and misses the marks that were set beforehand.", "check_of_the_search": "Of 139 random reactions that were searched again, with 2.5 times the effort and other random starts, 0 of 263 species and 2 of 32 saddles came out over 4 kJ/mol lower. The largest fall in a barrier was 41 kJ/mol (13%). The reaction enthalpies moved by a mean of 0.1 kJ/mol (0.04%). That leaves out 1 whose repeat hadn't ended.", "products_less_reactants": {"enthalpy_at_298_K_kJ_per_mol": {"ωB97M-V": 116.4, "PBE0-D3(BJ)": 111.8, "r²SCAN-D4": 113.7, "ωB97M(2)": 118.2, "CCSD(T)": 120.9}, "agreement": "The 5 values agree on its sign. They span 9 kJ/mol, or 8% of ωB97M-V's.", "its_parts_kJ_per_mol": {"ωB97M-V electronic energy": 125.4, "spin–orbit shift": -0.1, "PBE0-D3(BJ) zero-point energy": -11.5, "heating to 298 K": 2.5}, "PBE0-D3(BJ)_entropy_at_298_K_J_per_mol_K": 136, "ωB97M-V_Gibbs_energy_at_1_bar_kJ_per_mol": {"298 K": 76, "500 K": 48, "700 K": 21}, "D3(BJ)_dispersion's_part_of_PBE0's_value_kJ_per_mol": 7.9}, "the_broken_bond_in_PBE0-D3(BJ)": {"ligand": "NH3", "distances_Å": {"Nb–N": 2.326}, "bond_order": 0.35, "relaxed_force_constant_N_per_m": 113, "ligand's_intrinsic_charge_e": 0.21, "ligand's_Bader_charge_e": 0.14, "electronic_energy_to_part_the_unrelaxed_fragments_kJ_per_mol": 153, "their_relaxation_afterwards_kJ_per_mol": {"the rest": -31, "the ligand": 0}}, "ceilings_on_the_rate": {"method": "A rough ceiling, as no path was searched: the equilibrium constant, times the rate at which the two products would rejoin if every collision of hard spheres 5 Å across did so, and at most kT/h. A barrier to rejoining, a change of spin or the need to line up makes the real rate lower, perhaps by powers of ten. It's the forward rate alone, in the high-pressure limit, so a small molecule at a reactor's pressure can be far slower, and a surface far faster. The rates aren't checked against measurements, and an error of 10 kJ/mol changes one 8-fold at 300 °C. The methods share their entropies, whose error can be tenfold too, and isn't in the spread.", "200 °C": {"log10_of_the_rate_per_s": {"ωB97M-V": 4.3, "PBE0-D3(BJ)": 4.8, "r²SCAN-D4": 4.6, "ωB97M(2)": 4.1, "CCSD(T)": 3.8}, "spread_across_methods_in_powers_of_ten": 1.0, "in_ωB97M-V": {"set_by": "the products' parting", "ΔH_kJ_per_mol": 115, "log10_of_the_prefactor_of_exp(−ΔH/RT)_per_s": 16.9}}, "300 °C": {"log10_of_the_rate_per_s": {"ωB97M-V": 6.5, "PBE0-D3(BJ)": 6.9, "r²SCAN-D4": 6.7, "ωB97M(2)": 6.3, "CCSD(T)": 6.1}, "spread_across_methods_in_powers_of_ten": 0.8, "in_ωB97M-V": {"set_by": "the products' parting", "ΔH_kJ_per_mol": 114, "log10_of_the_prefactor_of_exp(−ΔH/RT)_per_s": 16.8}}, "400 °C": {"log10_of_the_rate_per_s": {"ωB97M-V": 8.0, "PBE0-D3(BJ)": 8.3, "r²SCAN-D4": 8.2, "ωB97M(2)": 7.9, "CCSD(T)": 7.6}, "spread_across_methods_in_powers_of_ten": 0.7, "in_ωB97M-V": {"set_by": "the products' parting", "ΔH_kJ_per_mol": 112, "log10_of_the_prefactor_of_exp(−ΔH/RT)_per_s": 16.7}}}, "species": [{"species": "NbF5(NH3)", "name": "amminepentafluoroniobium", "formula": "H3F5NNb", "spin": "singlet", "starts_relaxed": {"by the learned potential": 32, "by DFT, until clearly higher": 1}, "in_PBE0-D3(BJ)": {"bonds_to_the_centre": [{"ligand": "F", "count": 4, "distances_Å": {"Nb–F": 1.871}, "bond_order": 0.78, "relaxed_force_constant_N_per_m": 394, "ligand's_intrinsic_charge_e": -0.48}, {"ligand": "F", "count": 1, "distances_Å": {"Nb–F": 1.842}, "bond_order": 0.85, "relaxed_force_constant_N_per_m": 460, "ligand's_intrinsic_charge_e": -0.44}, {"ligand": "NH3", "count": 1, "distances_Å": {"Nb–N": 2.326}, "bond_order": 0.35, "relaxed_force_constant_N_per_m": 113, "ligand's_intrinsic_charge_e": 0.21}], "angles_degrees": {"F–Nb–F": [88, 100, 161], "F–Nb–N": [80, 81, 180]}, "centre's_charge_e": {"intrinsic": 2.16, "Bader": 3.13}, "dipole_moment_D": 4.66, "highest_filled_level_eV": -10.76, "orbital_gap_eV": 8.29, "zero_point_energy_kJ_per_mol": 132.0, "entropy_at_298_K_J_per_mol_K": 401, "strongest_harmonic_infrared_bands_[cm⁻¹,km/mol]": [[615, 66], [698, 649], [713, 194], [1228, 182], [3625, 88]], "atoms_Å": "Nb 0.000 0.000 0.000; F 0.991 -0.402 -1.535; F -0.449 0.222 1.803; F -1.581 0.533 -0.781; F -0.344 -1.829 0.194; F 0.887 1.647 0.075; N 1.992 -0.691 0.983; H 2.385 -1.476 0.476; H 1.834 -0.977 1.942; H 2.671 0.061 0.983"}}, {"species": "NbF5", "name": "niobium pentafluoride", "formula": "F5Nb", "spin": "singlet", "starts_relaxed": {"by the learned potential": 16, "by DFT, until clearly higher": 3}, "in_PBE0-D3(BJ)": {"bonds_to_the_centre": [{"ligand": "F", "count": 2, "distances_Å": {"Nb–F": 1.863}, "bond_order": 0.81, "relaxed_force_constant_N_per_m": 434, "ligand's_intrinsic_charge_e": -0.47}, {"ligand": "F", "count": 3, "distances_Å": {"Nb–F": 1.83}, "bond_order": 0.88, "relaxed_force_constant_N_per_m": 471, "ligand's_intrinsic_charge_e": -0.42}], "angles_degrees": {"F–Nb–F": [90, 120, 180]}, "centre's_charge_e": {"intrinsic": 2.21, "Bader": 3.12}, "dipole_moment_D": 0.01, "highest_filled_level_eV": -12.27, "orbital_gap_eV": 8.92, "zero_point_energy_kJ_per_mol": 29.9, "entropy_at_298_K_J_per_mol_K": 344, "strongest_harmonic_infrared_bands_[cm⁻¹,km/mol]": [[220, 48], [253, 23], [704, 383], [741, 467]], "atoms_Å": "Nb 0.000 0.000 0.000; F -0.650 0.677 1.609; F 0.649 -0.676 -1.610; F -0.356 -1.701 0.572; F 1.631 0.759 0.338; F -1.276 0.943 -0.912"}}, {"species": "NH3", "name": "ammonia", "formula": "H3N", "smiles": "N", "spin": "singlet"}], "run_times": ["search over shapes, conformers and spins, with the learned potential OrbMol-v2, 3 runs (4 to 10 atoms): 11 to 51 s each on 4 vCPUs (AMD EPYC).", "PBE0-D3(BJ) relaxations and vibrations, in the DFT code, 3 runs (4 to 10 atoms): 7 to 213 s each on 4 vCPUs (AMD EPYC).", "single points in four functionals, with PBE0's charges and bond orders, in the DFT code, 3 runs (4 to 10 atoms): 15 to 118 s each on 4 vCPUs (AMD EPYC).", "PBE0 single points without and with spin–orbit coupling, in the DFT code, 3 runs (4 to 10 atoms): 3 to 15 s each on 4 vCPUs (AMD EPYC).", "CCSD(T) in a triple-zeta basis, and MP2 in a quadruple-zeta one, in the DFT code (10 atoms): 140 s on 16 vCPUs (AMD EPYC).", "CCSD(T) in a triple-zeta basis, and MP2 in a quadruple-zeta one, in the DFT code (6 atoms): 43 s on 8 vCPUs (AMD EPYC).", "CCSD(T) in a triple-zeta basis, and MP2 in a quadruple-zeta one, in the DFT code (4 atoms): 3 s on 4 vCPUs (AMD EPYC).", "PBE0-D3(BJ) single points of the two unrelaxed fragments, in the DFT code (6 atoms): 9 s on 4 vCPUs (AMD EPYC)."]}